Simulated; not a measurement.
{"formula": "Na4LaNp3Se8", "space_group": "R-3m", "property": "Bader charges", "method": {"name": "r²SCAN+rVV10, with Bader's analysis of the density", "program": "our DFT code", "known_error": "In our tests on over 100 crystals, our DFT code's and VASP's mean charges of an element differed by 0.01 e in the median, and by about 0.3 e at most, in perchlorates, where our DFT code's match a calculation with all the electrons."}, "notes": ["A Bader charge is not an oxidation state: in a salt it's usually smaller, and in an alloy it also counts how the atoms share the space.", "Our own script averages the atoms' charges, and gives any maximum of the density on a bond between two like atoms of a non-metal or metalloid to those atoms.", "The values leave out spin–orbit coupling.", "The remaining notes are on the crystal's structure and ground state.", "A partly filled 5f shell has several states in r²SCAN, and a calculation can end in one that is up to 0.1 eV per atom above the lowest, with another gap and another ranking of the magnetic orders.", "The ground state's moments on neptunium are the spins alone, without the orbital moments that spin–orbit coupling brings. The real moments on neptunium, and their order, may be quite different, or they may vanish.", "r²SCAN puts the filled 5f levels of neptunium too high and the empty ones too low, so the real gap may be much wider than r²SCAN's.", "The ground state's two gaps alone don't show whether spin–orbit coupling has inverted the bands.", "With spin–orbit coupling a gap in r²SCAN+rVV10 is usually too narrow, unless the bands are inverted, so it needn't be nearer the real one than the gap without.", "r²SCAN+rVV10 can choose the wrong magnetic order, or give one to a crystal that really has none."], "caution": "The crystal's structure or ground state is in some doubt; see the notes after the results.", "values": {"mean_charges_e": {"Na": 0.86, "La": 1.82, "Np": 1.79, "Se": -1.33}, "mean_basin_volumes_Å3": {"Na": 9.7, "La": 21.7, "Np": 22.2, "Se": 38.1}}, "structure": {"cell": {"a": 8.541, "c": 20.499}, "sites": [["Na", "3a", 0, 0, 0], ["Na", "9e", 0.5, 0, 0], ["La", "3b", 0, 0, 0.5], ["Np", "9d", 0.5, 0, 0.5], ["Se", "6c", 0, 0, 0.2455], ["Se", "18h", 0.1644, 0.8356, 0.0866]], "relaxed_in": "r²SCAN+rVV10", "starting_structure": "a calculated one from the Alexandria database"}, "ground_state": {"method": "r²SCAN+rVV10", "program": "our DFT code", "energy_above_hull_meV_per_atom": 0, "magnetic_order": "ferromagnetic", "kind_of_order_is_decided_in_this_method": false}, "notes_on_the_results": {"notes": ["The remaining notes are on the crystal's structure and ground state.", "The magnetic order is undecided, since the lowest states are too close to rank with confidence.", "The gap depends on the order: in r²SCAN+rVV10 and on the same k-points, another state, with opposed spins and no net moment, has a gap that is 0.16 eV wider."]}, "run_times": {"this_property": ["Our DFT code, r²SCAN+rVV10 single point with Bader charges (16 atoms, 98 k-points, spin-polarised): 3.1 min on 16 vCPUs (Intel Xeon)."]}}